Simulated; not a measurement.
{"formula": "NiIrZn", "space_group": "I4mm", "property": "plasma frequency and Fermi velocity", "method": {"name": "r²SCAN", "program": "The DFT code and BoltzTraP2 26.3.1", "known_error": "In our tests on 28 metals, its plasma frequencies missed the measured ones by 13% in the median and were mostly too high, most of all in the magnets Fe and FeSn, at 1.7 and 2.6 times the measured."}, "notes": ["BoltzTraP2 interpolated the bands from 255 irreducible k-points. The sums over the Fermi surface are at 300 K, without spin–orbit coupling. The plasma frequency is Drude's, unscreened. All electrons are taken to have one mean free path λ, which isn't calculated. Correlations that make electrons heavier are left out.", "These are the figures of the magnetic order that is given, and can change much with that order.", "The remaining notes are on the crystal's structure and ground state.", "The magnetic orders were compared without spin–orbit coupling, which is strong on Ir, and can change which is lowest.", "r²SCAN can give a metal moments that are too large, or that the real one lacks, and can choose the wrong order."], "structure": {"cell": {"a": 2.689, "c": 10.602}, "sites": [["Ni", "2a", 0, 0, 0], ["Ir", "2a", 0, 0, 0.3405], ["Zn", "2a", 0, 0, 0.6618]], "relaxed_in": "r²SCAN", "starting_structure": "a calculated one from the Alexandria database"}, "values": {"plasma_frequency_eV": 4.56, "rms_fermi_velocity_1e5_m_per_s": 3.81, "resistivity_times_mean_free_path_1e-16_ohm_m2": 11.4, "lowest_plasma_frequency_eV": 2.12, "highest_plasma_frequency_eV": 5.38, "resistivity_times_mean_free_path_along_best_axis_1e-16_ohm_m2": 8.33, "resistivity_times_mean_free_path_along_worst_axis_1e-16_ohm_m2": 41.3}, "ground_state": {"method": "r²SCAN", "program": "dft", "energy_above_hull_meV_per_atom": 90, "magnetic_order": "antiferromagnetic"}, "notes_on_the_results": {"notes": ["The plasma frequency is 5.38 eV in the ab plane and 2.12 along c, with a root mean square of 4.56. On their own k-mesh, these sums have 0.70 states per eV and atom at the Fermi level.", "The resistivity times λ is 8.33 × 10⁻¹⁶ Ω m² in the ab plane and 41.3 along c, with a harmonic mean of 11.4."]}, "run_times": {"this_property": ["r²SCAN single point with band energies, 3 runs (6 atoms, 3,200 k-points, spin-polarised): from 12 s (bands at 255 k-points) to 30 s (bands at 98 k-points) on 16 vCPUs, summing to 56 s.", "BoltzTraP2, band interpolation and Boltzmann transport, 2 runs (6 atoms, 16 bands): 12 s (98 irreducible k-points) and 13 s (255 irreducible k-points) on 4 vCPUs (AMD EPYC).", "Together these used 17 vCPU-minutes."]}}